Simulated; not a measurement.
{"formula": "CsSbS2", "space_group": "P2_1/c", "property": "the band gap in LAK, TASK, mTASK or HLE17, semilocal stand-ins for a hybrid", "method": {"name": "a meta-GGA made for gaps, starting from the crystal as relaxed in r²SCAN+rVV10", "program": "VASP 6.6.1", "settings": {"functional": "TASK"}, "run_in": "TASK", "in_general": "Each meta-GGA is self-consistent on the ground state's structure and magnetic order, without spin–orbit coupling. Against measured gaps, our mean signed errors for s–p semiconductors and for insulators over 4.5 eV were: TASK +0.1 and −0.5 eV, mTASK +0.4 and +0.5, LAK −0.2 and −2.4, HLE17 −0.3 and −1.7, and r²SCAN −0.6 and −2.5. All were low for oxides with empty d shells, and TASK averaged −0.7 in oxides and fluorides. VASP gives the levels, and our own scripts find the band edges. Any check in GPAW calls Libxc through a wrapper of our own for LAK and HLE17, and makes some of its PAW files afresh.", "caveats": ["Where Na or a heavier alkali is a main cation, and any other metal is Bi or of groups 1 and 2, TASK can make a gap far too wide."]}, "notes": ["Where Na or a heavier alkali is a main cation, and any other metal is Bi or of groups 1 and 2, TASK can make a gap far too wide. TASK gives CsK₂Sb 2.9 eV, for a measured 1.2 (as quoted by Aryal et al., 2025). In our 19 such crystals to which r²SCAN gives under 3.5 eV, TASK lay 1.1 eV over HSE06 on average, though HSE06 may itself be too low."], "values": {"band_gap_in_TASK_in_eV": 2.77, "excess_of_the_least_direct_gap_over_the_band_gap_in_TASK_in_eV": 0.15}, "structure": {"cell": {"a": 7.539, "b": 9.802, "c": 7.121, "beta": 102.32}, "sites": [["Cs", "4e", 0.1564, 0.0688, 0.2896], ["Sb", "4e", 0.4059, 0.6675, 0.3617], ["S", "4e", 0.1849, 0.7452, 0.547], ["S", "4e", 0.3174, 0.0655, 0.8019]], "relaxed_in": "r²SCAN+rVV10", "starting_structure": "a measured one from the Crystallography Open Database"}, "notes_on_the_results": {"notes": ["Band gap in TASK, by VASP, on the structure that r²SCAN+rVV10 gave: 2.77 eV, indirect, from a point near k = (0.06, 0, 0.32) to a point near k = (0.23, 0, 0). At their nearest, the two edges' k-points lie 0.30 Å⁻¹ apart. The least direct gap is 2.92 eV, at a point near k = (0.26, 0.26, 0.02). Here k is in the reciprocal axes of the conventional cell.", "Band gap in r²SCAN+rVV10 itself, by our DFT code in the ground state: 2.15 eV, indirect, from a point near k = (0.05, 0, 0.34) to a point near k = (0.33, 0, 0)."]}, "run_times": {"this_calculation": ["VASP, TASK ground state and band-edge search (16 atoms, 20 k-points): 12 min on 16 vCPUs (AMD EPYC)."]}}